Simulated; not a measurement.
{"formula": "MgCuZn3", "space_group": "Cmcm", "property": "orbital make-up of the electronic states", "method": {"name": "r²SCAN, with Löwdin's projections of the states", "program": "our DFT code", "known_error": "In our tests on 61 crystals, our DFT code and VASP agreed within 0.05 eV on a centre and 1 point on a share nine times in ten, but another choice of orbitals often changes a share by 10 to 60% of itself, and typically moves a centre by 0.1 eV, or by 0.3 for an early metal's d and 0.7 for a metal's p."}, "notes": ["Our DFT code projects the states on free atoms' orbitals, made orthogonal by Löwdin's method, and our own script averages over energy, so counts and shares are approximate.", "A shell's centre is the mean energy of the middle 80% of its filled states, over all its element's atoms, and its marks are the means around their 10% and 90% points. Its count includes its share of the bonds, so a formally empty shell has one too.", "In our tests against measurement (in arXiv:1505.05245 and arXiv:2007.11150), r²SCAN put the d states of Zn and Cd 1.6 to 3.2 eV too high.", "Energies are from the Fermi level, and states are counted down to −12 eV, or −17 for Zn 3d. A shell may have gaps between its marks, so its centre is a mean and needn't be a level. Weight in a distant band can pull a mark far out, and the centre too.", "Densities of states are of both spins, and are converged to about 5%, except beside narrow peaks and in dips. Those at the Fermi level are averaged over about 0.1 eV, so beside a steep edge they take in its tail."], "caution": "Some of these results are doubtful; see the notes after them.", "values": {"filled_shells": {"Cu 3d": {"electrons_per_atom": 9.8, "centre_eV": -3.59, "lower_mark_eV": -4.6, "upper_mark_eV": -2.6}, "Zn 3d": {"electrons_per_atom": 10.0, "centre_eV": -7.76, "lower_mark_eV": -8.3, "upper_mark_eV": -7.3}}, "states_at_the_fermi_level_per_eV_per_atom": 0.3, "mean_states_per_eV_per_atom_in_ranges_from_the_fermi_level": {"−1.5 to 0 eV": 0.29, "−0.3 to 0 eV": 0.29, "0 to 0.3 eV": 0.28, "0 to 1.5 eV": 0.27}, "shares_at_the_fermi_level_percent": {"Cu 3d": 5, "Zn 3d": 1, "the rest": 94}, "states_at_the_fermi_level_per_eV_per_atom_of_its_element": {"Cu 3d": 0.073, "Zn 3d": 0.006}}, "structure": {"cell": {"a": 5.134, "b": 12.204, "c": 4.901}, "sites": [["Mg", "4c", 0, 0.4212, 0.25], ["Cu", "4a", 0, 0, 0], ["Zn", "4c", 0, 0.8227, 0.25], ["Zn", "8g", 0.2484, 0.6473, 0.25]], "relaxed_in": "r²SCAN", "starting_structure": "a calculated one from the Alexandria database"}, "ground_state": {"method": "r²SCAN", "program": "our DFT code", "energy_above_hull_meV_per_atom": 86, "magnetic_order": "none"}, "notes_on_the_results": {"notes": ["Within 1.5 eV of the Fermi level the density of states, per eV and atom and averaged over about 0.1 eV, is highest (0.33) at +0.65 eV. Within 1.5 eV of the Fermi level it is lowest (0.19) at +1.05 eV.", "The rest of the states lies in shells that aren't named, such as most elements' outer s, or in no orbital, as between the atoms. At the Fermi level it is so large that the named shells are a poor description. Most metals' empty p shells aren't projected on, so their neighbours' counts and shares take in part of that weight."]}, "run_times": {"this_property": ["Our DFT code, r²SCAN single point with density of states (10 atoms, 448 k-points, 14×14×14 k-mesh for the density of states): 27 s on 16 vCPUs (AMD EPYC)."]}}